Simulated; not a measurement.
{"formula": "CsCuUSe3", "space_group": "Cmcm", "property": "orbital make-up of the electronic states", "method": {"name": "r²SCAN+rVV10, with Löwdin's projections of the states", "program": "our DFT code", "known_error": "In our tests on 61 crystals, our DFT code and VASP agreed within 0.05 eV on a centre and 1 point on a share nine times in ten, but another choice of orbitals often changes a share by 10 to 60% of itself, and typically moves a centre by 0.1 eV, or by 0.3 for an early metal's d and 0.7 for a metal's p."}, "notes": ["Our DFT code projects the states on free atoms' orbitals, made orthogonal by Löwdin's method, and our own script averages over energy, so counts and shares are approximate.", "A shell's centre is the mean energy of the middle 80% of its filled states, over all its element's atoms, and its marks are the means around their 10% and 90% points. Its count includes its share of the bonds, so a formally empty shell has one too.", "Energies are from the valence-band top, and states are counted down to −12 eV, or −17 for Cs 5p, U 6d and Se 4p. A shell may have gaps between its marks, so its centre is a mean and needn't be a level. Weight in a distant band can pull a mark far out, and the centre too.", "In reality the 5f states of U are much changed by spin–orbit coupling and by correlation, which are left out, so their figures are only a rough guide.", "The shares of the highest filled and the lowest empty state are means over any states that are degenerate with them. Those within 0.3 eV can differ, since a flatter band nearby can outweigh that state.", "The rest of the states lies in shells that aren't named, such as most elements' outer s, or in no orbital, as between the atoms. Most metals' empty p shells aren't projected on, so their neighbours' counts and shares take in part of that weight.", "The empty d shell of Cs isn't projected on, so the other atoms' shares take in part of that weight.", "The d shell of U is wide enough to take in part of the neighbours' states, so its weight in the filled states can be too high.", "These states are calculated without spin–orbit coupling, which would split Cs 5p and Se 4p.", "The remaining notes are on the crystal's structure and ground state.", "A partly filled 5f shell has several states in r²SCAN, and a calculation can end in one that is up to 0.1 eV per atom above the lowest, with another gap and another ranking of the magnetic orders.", "The ground state's moments on uranium are the spins alone, without the orbital moments that spin–orbit coupling brings. The real moments on uranium, and their order, may be quite different, or they may vanish.", "r²SCAN puts the filled 5f levels of uranium too high and the empty ones too low, so the real gap may be much wider than r²SCAN's.", "With spin–orbit coupling a gap in r²SCAN+rVV10 is usually too narrow, so it needn't be nearer the real one than the gap without.", "r²SCAN+rVV10 can choose the wrong magnetic order, or give one to a crystal that really has none."], "caution": "The crystal's structure or ground state is in some doubt; see the notes after the results.", "structure": {"cell": {"a": 4.11, "b": 15.735, "c": 10.737}, "sites": [["Cs", "4c", 0, 0.259, 0.25], ["Cu", "4c", 0, 0.5358, 0.25], ["U", "4a", 0, 0, 0], ["Se", "4c", 0, 0.9456, 0.25], ["Se", "8f", 0, 0.3808, 0.5603]], "relaxed_in": "r²SCAN+rVV10", "starting_structure": "a measured one from the Crystallography Open Database"}, "values": {"filled_shells": {"Cs 5p": {"electrons_per_atom": 6.0, "centre_eV": -8.75, "lower_mark_eV": -9.1, "upper_mark_eV": -8.4}, "Cu 3d": {"electrons_per_atom": 9.7, "centre_eV": -2.28, "lower_mark_eV": -3.5, "upper_mark_eV": -1.1}, "U 6d": {"electrons_per_atom": 2.4, "centre_eV": null, "lower_mark_eV": null, "upper_mark_eV": -1.6}, "U 5f": {"electrons_per_atom": 2.9, "centre_eV": -0.67, "lower_mark_eV": -2.5, "upper_mark_eV": -0.1}, "Se 4p": {"electrons_per_atom": 4.6, "centre_eV": -2.85, "lower_mark_eV": -4.4, "upper_mark_eV": -1.2}}, "shares_within_0.3_eV_of_the_valence_band_top_percent": {"U 5f": 87, "Se 4p": 9, "Cu 3d": 1, "U 6d": 1, "the rest": 1}, "shares_within_0.3_eV_of_the_conduction_band_bottom_percent": {"U 5f": 83, "Se 4p": 7, "U 6d": 6, "Cu 3d": 2, "the rest": 3}, "shares_of_the_highest_filled_state_percent": {"U 5f": 83, "Se 4p": 17, "the rest": 1}, "shares_of_the_lowest_empty_state_percent": {"U 5f": 86, "Se 4p": 5, "Cu 3d": 3, "U 6d": 3, "the rest": 3}, "other_spins_edge_below_the_valence_band_top_eV": 0.57, "other_spins_edge_above_the_conduction_band_bottom_eV": 0.98, "top_and_bottom_have_opposite_spins": false}, "ground_state": {"method": "r²SCAN+rVV10", "program": "our DFT code", "energy_above_hull_meV_per_atom": 0, "magnetic_order": "ferromagnetic", "kind_of_order_is_decided_in_this_method": false}, "notes_on_the_results": {"notes": ["Part of U 6d lies far down, among the s bands, which pull its lower mark down to −12.9 eV, and can pull its centre too, which comes out at −4.40 eV, so neither is given as a value.", "The highest energy at which Cs 5p holds most of the states is −8.41 eV, and the next band begins 2.90 eV above that.", "The remaining notes are on the crystal's structure and ground state.", "The magnetic order is undecided, since the lowest states are too close to rank with confidence."]}, "run_times": {"this_property": ["Our DFT code, r²SCAN+rVV10 single point with density of states (12 atoms, 192 k-points, 1,176-point k-mesh for the density of states, spin-polarised): 6.5 min on 16 vCPUs (AMD EPYC)."]}}